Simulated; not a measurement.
{"formula": "La3Ru2Sn7", "space_group": "Cmmm", "property": "plasma frequency and Fermi velocity", "method": {"name": "r²SCAN", "program": "The DFT code and BoltzTraP2 26.3.1", "known_error": "In our tests on 28 metals, its plasma frequencies missed the measured ones by 13% in the median and were mostly too high, most of all in the magnets Fe and FeSn, at 1.7 and 2.6 times the measured."}, "notes": ["BoltzTraP2 interpolated the bands from 1406 irreducible k-points. The sums over the Fermi surface are at 300 K, without spin–orbit coupling. The plasma frequency is Drude's, unscreened. All electrons are taken to have one mean free path λ, which isn't calculated. Correlations that make electrons heavier are left out."], "values": {"plasma_frequency_eV": 2.83, "rms_fermi_velocity_1e5_m_per_s": 3.87, "resistivity_times_mean_free_path_1e-16_ohm_m2": 25.8, "lowest_plasma_frequency_eV": 2.03, "highest_plasma_frequency_eV": 3.19, "resistivity_times_mean_free_path_along_best_axis_1e-16_ohm_m2": 20.8, "resistivity_times_mean_free_path_along_worst_axis_1e-16_ohm_m2": 43.8}, "structure": {"cell": {"a": 4.722, "b": 27.978, "c": 4.711}, "sites": [["La", "2a", 0, 0, 0], ["La", "4j", 0, 0.3169, 0.5], ["Ru", "4i", 0, 0.1267, 0], ["Sn", "2c", 0.5, 0, 0.5], ["Sn", "4i", 0, 0.2187, 0], ["Sn", "4i", 0, 0.4126, 0], ["Sn", "4j", 0, 0.0874, 0.5]], "relaxed_in": "r²SCAN", "starting_structure": "a calculated one from the Alexandria database"}, "ground_state": {"method": "r²SCAN", "program": "dft", "energy_above_hull_meV_per_atom": 20, "magnetic_order": "none"}, "notes_on_the_results": {"notes": ["The plasma frequency is 3.19 eV along a, 3.13 along c and 2.03 along b, with a root mean square of 2.83. On their own k-mesh, these sums have 0.53 states per eV and atom at the Fermi level.", "The resistivity times λ is 20.8 × 10⁻¹⁶ Ω m² along c, 21.9 along a and 43.8 along b, with a harmonic mean of 25.8.", "The remaining notes are on the crystal's structure and ground state.", "The crystal's relaxation began in space group P2/m with 12 atoms in the primitive cell, and ended within 0.03 Å of the higher symmetry of space group Cmmm."]}, "run_times": {"this_property": ["r²SCAN single point with band energies, 7 runs (12 atoms, 144 k-points): from 14 s (bands at 80 k-points) to 80 s (bands at 1,406 k-points) on 16 vCPUs (AMD EPYC), summing to 4.3 min.", "BoltzTraP2, band interpolation and Boltzmann transport, 4 runs (12 atoms, 6 bands): from 3 s (80 irreducible k-points) to 10 s (1,406 irreducible k-points) on 4 vCPUs (AMD EPYC), summing to 20 s.", "Together these used 71 vCPU-minutes."]}}